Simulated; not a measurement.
{"formula": "Y8C3S", "space_group": "R-3m", "property": "one free layer's structure and bands, and the energy to peel it off the crystal", "method": {"name": "r²SCAN+rVV10", "program": "dft", "known_error": "Layers with moments or a Hubbard U are all but untested against measurement, and in our tests of r²SCAN+rVV10 on others its exfoliation energies lay within the wide scatter of measurements for three crystals and 35% under the one measurement for a fourth, and of gapless layers only graphene has been compared, whose work function it put 0.3 eV too low."}, "notes": ["The layer's values leave out spin–orbit coupling.", "The free layer keeps the order of spins that it has within the crystal, and no other was tried.", "r²SCAN can give a metal moments that the real one lacks, so the layer's may be false, and so may the bands that it has with them.", "The layer was relaxed with about 14 Å of vacuum between its images, keeping its symmetry, and wasn't tested for distortions or unstable vibrations. Its cell is converged to about 0.3% by its stress, with any steps made between relaxations in fixed cells.", "The space group and the ground state are the bulk crystal's, as are the sizes of the errors in the later notes, though their warnings about the method hold for the layer too."], "caution": "Some of these results are doubtful; see the notes after them.", "structure": {"free_layer": {"layer_group_in_its_standard_setting": "p-3m1", "cell": {"a": 7.289, "b": 7.289, "gamma": 120.0}, "columns": ["element", "x", "y", "height_Å", "moment_within_its_sphere_μB"], "atoms": [["Y", 0.3558, 0.1779, -1.4, 0.11], ["Y", 0.8221, 0.1779, -1.4, 0.11], ["Y", 0.8221, 0.6442, -1.4, 0.11], ["Y", 0.3333, 0.6667, -1.343, 0.02], ["Y", 0.6667, 0.3333, 1.343, 0.02], ["Y", 0.1779, 0.3558, 1.4, 0.11], ["Y", 0.1779, 0.8221, 1.4, 0.11], ["Y", 0.6442, 0.8221, 1.4, 0.11], ["C", 0.0, 0.5, 0.0, 0.01], ["C", 0.5, 0.0, 0.0, 0.01], ["C", 0.5, 0.5, 0.0, 0.01], ["S", 0.0, 0.0, 0.0, 0.05]], "relaxed_in": "r²SCAN+rVV10"}, "bulk_crystal": {"cell": {"a": 7.353, "c": 18.322}, "sites": [["Y", "6c", 0, 0, 0.2398], ["Y", "18h", 0.1549, 0.8451, 0.0905], ["C", "9d", 0.5, 0, 0.5], ["S", "3b", 0, 0, 0.5]], "relaxed_in": "r²SCAN+rVV10", "starting_structure": "a calculated one from the Alexandria database"}}, "values": {"exfoliation_energy_meV_per_Å2": 121.7, "exfoliation_energy_meV_per_atom": 475, "exfoliation_energy_from_a_better_stacking_meV_per_Å2": 121.9, "layer_band_gap_eV": 0.0, "layer_states_at_fermi_level_per_eV_per_atom": 0.63, "layer_work_function_eV": 3.9, "layer_magnetic_order": "ferromagnetic", "layer_net_moment_μB_per_formula_unit": 3.94, "layer_thickness_between_outermost_nuclei_Å": 2.8, "layer_strain_when_freed_percent": -0.9, "layer_spacing_in_the_crystal_Å": 6.11, "shortest_contact_between_layers_Å": 3.86}, "ground_state": {"method": "r²SCAN+rVV10", "program": "dft", "energy_above_hull_meV_per_atom": 49, "magnetic_order": "ferromagnetic", "kind_of_order_is_decided_in_this_method": false}, "notes_on_the_results": {"notes": ["By an estimate from runs of rigid layers, the crystal would gain 0.2 meV/Å² by sliding its layers to another stacking.", "The shortest contact between the crystal's layers is Y–Y, which may be partly a chemical bond, unlike those in the van der Waals crystals of our tests.", "The remaining notes are on the crystal's structure and ground state.", "The magnetic order is undecided, since the lowest states are too close to rank with confidence. DFT often gives a metal weak moments that the real one lacks, so this one's may not be real."]}, "run_times": {"this_property": ["r²SCAN+rVV10 single point, 8 runs (12 atoms, spin-polarised): from 15 s (64 k-points, cell with vacuum) to 2.3 min (704 k-points) on 16 vCPUs (AMD EPYC), summing to 9.1 min.", "r²SCAN+rVV10 relaxation in a fixed cell, 3 runs (12 atoms, 64 k-points, spin-polarised, cell with vacuum): from 20 s (3 steps) to 23 s (4 steps) on 16 vCPUs (AMD EPYC), summing to 63 s.", "r²SCAN+rVV10 single point with band energies (12 atoms, 64 k-points, bands at 54 k-points, spin-polarised, cell with vacuum): 32 s on 16 vCPUs (AMD EPYC).", "Together these used 2.8 vCPU-hours."]}}